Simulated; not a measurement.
{"formula": "BiSnBS4", "space_group": "P2_1", "property": "point defect", "of": {"defect": "Si on B's site"}, "method": {"name": "HSE06 supercell at one k-point, with the atoms held where r²SCAN+rVV10 left them after a search in PBEsol, and corrected for its size", "program": "VASP 6.6.1, with our DFT code for the band gap and the permittivities, and pydefect 0.10.1 for the correction"}, "notes": ["Charges from +1 to −1 were calculated, in a supercell of 56 atoms whose images lie 11.2 Å apart. There, at one mean-value k-point, away from Γ, VASP relaxed 13 defect structures with PBEsol, and then, with r²SCAN+rVV10, the best at each charge that the defect held. A relaxation stops, often at its first step in the second functional, once it is predicted to gain under 4 meV more in the first or 8 meV in the second, and that gain is counted. One that runs out of steps may have up to 50 meV left. The size correction (after Kumagai and Oba) uses a static permittivity of 11 to 56 by axis.", "Only the nearest neighbours are listed, so longer bonds may be left out.", "The remaining notes are on the crystal's structure and ground state.", "Without spin–orbit coupling, the gap in r²SCAN+rVV10 of a compound of Pb, Bi or Po can be far wider than the real one, as it is in PbTe and Bi₂Te₃.", "With spin–orbit coupling a gap in r²SCAN+rVV10 is usually too narrow, so it needn't be nearer the real one than the gap without."], "values": {"host_band_gap_eV": 2.05, "stable_charges": [1, 0, -1], "transition_levels": [{"charges": "+1/0", "above_valence_band_eV": 1.25, "below_conduction_band_eV": 0.8}, {"charges": "0/-1", "above_valence_band_eV": 1.59, "below_conduction_band_eV": 0.46}]}, "structure": {"cell": {"a": 5.979, "b": 6.267, "c": 9.124, "beta": 107.63}, "sites": [["Bi", "2a", 0.1919, 0, 0.355], ["Sn", "2a", 0.2301, 0.0724, 0.9426], ["B", "2a", 0.3468, 0.4963, 0.3032], ["S", "2a", 0.0651, 0.4929, 0.3398], ["S", "2a", 0.0967, 0.4801, 0.9218], ["S", "2a", 0.4931, 0.251, 0.2826], ["S", "2a", 0.5035, 0.7403, 0.2988]], "relaxed_in": "r²SCAN+rVV10", "starting_structure": "a guess, made by putting other elements into another crystal's structure, and relaxing or resizing it with learned potentials"}, "ground_state": {"method": "r²SCAN+rVV10", "program": "our DFT code", "energy_above_hull_meV_per_atom": 0, "magnetic_order": "none"}, "notes_on_the_results": {"notes": ["VASP then ran HSE06 on three of the defect's structures and on the perfect cell, with the atoms held. Those are the states that were stable in r²SCAN or might become so, and the hybrid hasn't tested any other charge. The valence-band top is the perfect cell's highest level, moved by r²SCAN's step from its k-point to the true top, and the gap of 2.1 eV is HSE06's by our DFT code. These values leave out spin–orbit coupling, which narrows the ground state's gap by 0.18 eV.", "As the Fermi level rises through the gap, the defect's charge goes from +1 to 0, then −1. (+1/0) lies 1.25 eV above the valence-band top and 0.80 eV below the conduction-band bottom. (0/−1) lies 1.59 eV above the valence-band top and 0.46 eV below the conduction-band bottom.", "Counting from the valence-band top, the study from r²SCAN+rVV10's energies, in the same gap, has (+1/0) at 1.25 eV; (0/−1) at 1.59 eV.", "At a charge of +1, it has 4 S at 2.09 to 2.18 Å, where B had 3 S at 1.81 Å, and lies 0.8 Å off the site. At a charge of 0, with one unpaired electron and 73% of the atoms' spin on one Bi, it has 4 S at 2.08 to 2.15 Å, where B had 3 S at 1.81 Å, and lies 0.6 Å off the site. At a charge of −1, it has 4 S at 2.08 to 2.14 Å, where B had 3 S at 1.81 Å, and lies 0.5 Å off the site, and one S atom has moved 0.7 Å towards the defect's site."], "on_the_method": {"known_error": "Twenty donors' levels were 0.13 eV from measured ones on average, but the eight deeper than 0.1 eV were 0.3 off and the worst 1.2."}}, "run_times": {"this_property": ["Our DFT code, r²SCAN single point, 2 runs (14 atoms): 10 s (30 k-points) and 26 s (120 k-points) on 4 vCPUs (AMD EPYC).", "Our DFT code, r²SCAN single point with band energies (14 atoms, 30 k-points, bands at 100 k-points): 16 s on 16 vCPUs (AMD EPYC).", "Our DFT code, r²SCAN single point with band energies, 2 runs (14 atoms, 30 k-points): 22 s (bands at 35 k-points) and 26 s (bands at 40 k-points) on 4 vCPUs (AMD EPYC).", "Our DFT code, HSE06 single point with band energies (14 atoms, 30 k-points, bands at 5 k-points): 88 s on 16 vCPUs (AMD EPYC).", "Our DFT code, r²SCAN single point with band energies (14 atoms, 60 k-points, bands at 4 k-points): 20 s on 4 vCPUs (AMD EPYC).", "Our DFT code, r²SCAN DFPT Γ-point phonons, permittivity and Born charges with their ground state (14 atoms, 60 k-points, further k-points of its own for the field's response): 61 s on 16 vCPUs (AMD EPYC).", "Our DFT code, r²SCAN DFPT Γ-point phonons with their ground state (14 atoms, 200 k-points): 87 s on 16 vCPUs (AMD EPYC).", "pydefect, finite-size charge corrections, 15 runs: 2 to 4 s each on 4 vCPUs (AMD EPYC), summing to 35 s.", "Its runs, timed or not, include those on the perfect crystal, and the semilocal search for the defect's structures."]}}